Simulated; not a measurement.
{"formula": "La6YMg2", "space_group": "Fmmm", "property": "orbital make-up of the electronic states", "method": {"name": "r²SCAN, with Löwdin's projections of the states", "program": "our DFT code", "known_error": "In our tests on 61 crystals, our DFT code and VASP agreed within 0.05 eV on a centre and 1 point on a share nine times in ten, but another choice of orbitals often changes a share by 10 to 60% of itself, and typically moves a centre by 0.1 eV, or by 0.3 for an early metal's d and 0.7 for a metal's p."}, "notes": ["Our DFT code projects the states on free atoms' orbitals, made orthogonal by Löwdin's method, and our own script averages over energy, so counts and shares are approximate.", "A shell's centre is the mean energy of the middle 80% of its filled states, over all its element's atoms, and its marks are the means around their 10% and 90% points. Its count includes its share of the bonds, so a formally empty shell has one too.", "Energies are from the Fermi level, and states are counted down to −12 eV, or −17 for La 5d and Y 4d. A shell may have gaps between its marks, so its centre is a mean and needn't be a level. Weight in a distant band can pull a mark far out, and the centre too.", "Densities of states are of both spins, and are converged to about 5%, except beside narrow peaks and in dips. Those at the Fermi level are averaged over about 0.1 eV, so beside a steep edge they take in its tail.", "The rest of the states lies in shells that aren't named, such as most elements' outer s, or in no orbital, as between the atoms. Most metals' empty p shells aren't projected on, so their neighbours' counts and shares take in part of that weight.", "The d shells of La and Y are wide enough to take in part of the neighbours' states, so their weight in the filled states and at the Fermi level can be too high.", "The f shell of La is empty in the free atom, so its count is mixed in from other states, and its weight in the filled states and at the Fermi level depends much on the projection."], "caution": "The crystal's structure or ground state is in some doubt; see the notes after the results.", "structure": {"cell": {"a": 5.75, "b": 12.48, "c": 17.481}, "sites": [["La", "8h", 0, 0.3367, 0], ["La", "16m", 0, 0.1511, 0.1735], ["Y", "4a", 0, 0, 0], ["Mg", "8i", 0, 0, 0.3431]], "relaxed_in": "r²SCAN", "starting_structure": "a calculated one from the Alexandria database"}, "values": {"filled_shells": {"La 5d": {"electrons_per_atom": 2.5, "centre_eV": -0.96, "lower_mark_eV": -2.2, "upper_mark_eV": -0.2}, "La 4f": {"electrons_per_atom": 0.1, "centre_eV": -0.58, "lower_mark_eV": -1.5, "upper_mark_eV": -0.1}, "Y 4d": {"electrons_per_atom": 1.9, "centre_eV": -0.92, "lower_mark_eV": -2.0, "upper_mark_eV": -0.1}}, "states_at_the_fermi_level_per_eV_per_atom": 1.26, "mean_states_per_eV_per_atom_in_ranges_from_the_fermi_level": {"−1.5 to 0 eV": 1.23, "−0.3 to 0 eV": 1.17, "0 to 0.3 eV": 1.24, "0 to 1.5 eV": 1.59}, "shares_at_the_fermi_level_percent": {"La 5d": 64, "Y 4d": 15, "La 4f": 7, "the rest": 14}, "states_at_the_fermi_level_per_eV_per_atom_of_its_element": {"La 5d": 1.22, "La 4f": 0.13, "Y 4d": 1.7}}, "ground_state": {"method": "r²SCAN", "program": "our DFT code", "energy_above_hull_meV_per_atom": 59, "magnetic_order": "ferrimagnetic", "kind_of_order_is_decided_in_this_method": false}, "notes_on_the_results": {"notes": ["Within 1.5 eV of the Fermi level the density of states, per eV and atom and averaged over about 0.1 eV, is highest (2.34) at the upper end of that range. Within 1.5 eV of the Fermi level it is lowest (0.91) at the lower end of that range.", "The remaining notes are on the crystal's structure and ground state.", "The magnetic order is undecided, since the lowest states are too close to rank with confidence. DFT often gives a metal weak moments that the real one lacks, so this one's may not be real."]}, "run_times": {"this_property": ["Our DFT code, r²SCAN single point with density of states, 4 runs (9 atoms, 13×13×13 k-mesh for the density of states, spin-polarised): from 3.8 min to 6.7 min (both of those: 11×11×11 k-mesh) on 16 vCPUs (AMD EPYC), summing to 21 min."]}}